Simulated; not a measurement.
{"formula": "SrRh2IrGa4", "space_group": "R-3m", "property": "Mössbauer parameters", "of": {"nucleus": "193Ir"}, "method": {"name": "r²SCAN", "program": "dft", "known_error": "These runs use's own PAW data, which differ from the ground state's."}, "notes": ["Spin–orbit coupling is left out, which can move the gradients at and beside Ir. In our tests it moved some heavy elements' by next to nothing, and Bi's in Bi₂Se₃ by over half."], "values": {"sites": {"Ir": {"isomer_shift_mm_per_s": -1.12, "quadrupole_splitting_mm_per_s": -0.6, "Vzz_1e21_V_per_m2": -3.91, "asymmetry": 0, "Vzz_axis": "along c (towards a neighbouring Ga)"}}}, "structure": {"cell": {"a": 4.207, "c": 27.956}, "sites": [["Sr", "3a", 0, 0, 0], ["Rh", "6c", 0, 0, 0.2298], ["Ir", "3b", 0, 0, 0.5], ["Ga", "6c", 0, 0, 0.1334], ["Ga", "6c", 0, 0, 0.4084]], "relaxed_in": "r²SCAN", "starting_structure": "a calculated one from the Alexandria database"}, "ground_state": {"method": "r²SCAN", "program": "dft", "energy_above_hull_meV_per_atom": 88, "magnetic_order": "none"}, "notes_on_the_results": {"notes": ["The parameters are for atoms at rest. Velocities are for the γ ray of 73 keV. The splitting has the sign of eQVzz, for the ground level's tabulated quadrupole moment Q of +751 mb (Stone, IAEA, INDC(NDS)-0833, 2021).", "By Löwdin's projections in the DFT code, Ir's d orbitals hold 8.14 electrons, and dxy + dx²−y² − (dxz + dyz)/2 − dz² is +0.04, with z along the axis of Vzz. These counts move charge from anions to cations, so they compare only between sites with like neighbours, and to about 0.03 electron. A positive imbalance makes Vzz more positive, but uneven p orbitals, which aren't counted, often outweigh it.", "The isomer shift is against Ir metal, from the density at the nucleus by a straight line that is fitted to the measured shifts of 7 sites. So few sites make the known error itself unsure, and five of them are complex ions, which we calculated in salts of our own choice."]}, "run_times": {"this_property": ["r²SCAN single point with electric field gradients (8 atoms, 3,267 k-points): 51 s on 4 vCPUs (Intel Xeon).", "r²SCAN single point with electric field gradients on a coarser k-mesh as a check (8 atoms, 1,350 k-points): 49 s on 4 vCPUs (Intel Xeon).", "r²SCAN single point (8 atoms, 722 k-points): 54 s on 4 vCPUs (Intel Xeon).", "Together these used 10 vCPU-minutes."]}}